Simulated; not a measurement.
{"reaction": "SnF4(NMe3) → SnF4 + NMe3", "what": "Loss of NMe3 from tetrafluoro(trimethylamine)tin as a neutral molecule, in the gas", "ligands": {"NMe3": "trimethylamine"}, "about": "Each species is calculated as one uncharged molecule in vacuum, in its lowest form found, whatever its form in a real solid, liquid or vapour. Molecules are chosen to fill series, and some have never been made.", "series": ["Loss of NMe3 from MF4(NMe3) as a neutral molecule, in the gas", "Loss of L from SnF4L as a neutral molecule, in the gas"], "method": {"program": "The DFT code, in Gaussian basis sets, with all electrons and scalar relativity (X2C).", "structures": "Shapes, conformers and spins were searched with the learned potential OrbMol-v2. The lowest few of each spin were then relaxed in PBE0-D3(BJ), which also gave the harmonic vibrations. That used x2c-TZVPPall on C and H, and the energies' basis on other atoms.", "energies": "Single points on those structures, each with a search for lower electronic states, in x2c-TZVPPall (quadruple zeta from K on) with added diffuse functions, and with no counterpoise correction. Open shells are unrestricted, and so is a singlet where that lowers it. Each species has the spin that is lowest in ωB97M-V, which is the main method. ωB97M(2) is a double hybrid.", "CCSD(T)": "On restricted Hartree–Fock orbitals, in x2c-TZVPPall, plus MP2's change on going to x2c-QZVPPall with added diffuse functions. Hf to Hg instead have cc-pwCVTZ-PP and cc-pwCVQZ-PP, with core potentials. The valence is correlated, with any shells just under it, and the rest is frozen. It isn't extrapolated to a complete basis.", "thermal_terms": "An ideal gas at 1 bar, of rigid rotors with PBE0-D3(BJ)'s unscaled harmonic vibrations. The entropy of modes under about 100 cm⁻¹ is damped by Grimme's formula. Only one conformer counts, so entropies and free energies of floppy molecules are rough. All the methods share these terms, and the spin–orbit shift.", "charges_and_bond_orders": "Intrinsic charges and spin populations come from the DFT code's own form of intrinsic atomic orbitals, and bond orders are Wiberg–Mayer indices in similar orbitals.", "spin_orbit_coupling": "Its shift is that of self-consistent two-component PBE0, in a triple-zeta basis with spin–orbit core potentials on heavy atoms. A light degenerate radical has its first-order lowering instead, and a free F, Cl or Br atom has its hydride's shift plus that lowering (an atom's from the DFT code's built-in PBE atom)."}, "check_against_measurements": "This reaction counts as unchecked, as the check had too few cases like it. On 25 measured binding enthalpies of neutral ligands (mostly CO on transition metals, and amines and ethers on group 13), ωB97M-V is off by a mean of 13 kJ/mol (12%), and misses the marks that were set beforehand.", "check_of_the_search": "Of 139 random reactions that were searched again, with 2.5 times the effort and other random starts, 0 of 263 species and 2 of 32 saddles came out over 4 kJ/mol lower. The largest fall in a barrier was 41 kJ/mol (13%). The reaction enthalpies moved by a mean of 0.1 kJ/mol (0.04%). That leaves out 1 whose repeat hadn't ended.", "products_less_reactants": {"enthalpy_at_298_K_kJ_per_mol": {"ωB97M-V": 141.3, "PBE0-D3(BJ)": 133.9, "r²SCAN-D4": 143.9, "ωB97M(2)": 142.9, "CCSD(T)": 145.7}, "agreement": "The 5 values agree on its sign. They span 12 kJ/mol, or 8% of ωB97M-V's.", "its_parts_kJ_per_mol": {"ωB97M-V electronic energy": 151.3, "spin–orbit shift": 0.0, "PBE0-D3(BJ) zero-point energy": -10.9, "heating to 298 K": 0.9}, "PBE0-D3(BJ)_entropy_at_298_K_J_per_mol_K": 170, "ωB97M-V_Gibbs_energy_at_1_bar_kJ_per_mol": {"298 K": 91, "500 K": 56, "700 K": 21}, "D3(BJ)_dispersion's_part_of_PBE0's_value_kJ_per_mol": 17.8}, "the_broken_bond_in_PBE0-D3(BJ)": {"ligand": "NMe3", "distances_Å": {"Sn–N": 2.266}, "bond_order": 0.4, "relaxed_force_constant_N_per_m": 115, "ligand's_intrinsic_charge_e": 0.3, "ligand's_Bader_charge_e": 0.22, "electronic_energy_to_part_the_unrelaxed_fragments_kJ_per_mol": 204, "their_relaxation_afterwards_kJ_per_mol": {"the rest": -53, "the ligand": -6}}, "ceilings_on_the_rate": {"method": "A rough ceiling, as no path was searched: the equilibrium constant, times the rate at which the two products would rejoin if every collision of hard spheres 5 Å across did so, and at most kT/h. A barrier to rejoining, a change of spin or the need to line up makes the real rate lower, perhaps by powers of ten. It's the forward rate alone, in the high-pressure limit, so a small molecule at a reactor's pressure can be far slower, and a surface far faster. The rates aren't checked against measurements, and an error of 10 kJ/mol changes one 8-fold at 300 °C. The methods share their entropies, whose error can be tenfold too, and isn't in the spread.", "200 °C": {"log10_of_the_rate_per_s": {"ωB97M-V": 3.1, "PBE0-D3(BJ)": 3.9, "r²SCAN-D4": 2.8, "ωB97M(2)": 2.9, "CCSD(T)": 2.6}, "spread_across_methods_in_powers_of_ten": 1.3, "in_ωB97M-V": {"set_by": "the products' parting", "ΔH_kJ_per_mol": 139, "log10_of_the_prefactor_of_exp(−ΔH/RT)_per_s": 18.4}}, "300 °C": {"log10_of_the_rate_per_s": {"ωB97M-V": 5.8, "PBE0-D3(BJ)": 6.5, "r²SCAN-D4": 5.6, "ωB97M(2)": 5.6, "CCSD(T)": 5.4}, "spread_across_methods_in_powers_of_ten": 1.1, "in_ωB97M-V": {"set_by": "the products' parting", "ΔH_kJ_per_mol": 137, "log10_of_the_prefactor_of_exp(−ΔH/RT)_per_s": 18.3}}, "400 °C": {"log10_of_the_rate_per_s": {"ωB97M-V": 7.7, "PBE0-D3(BJ)": 8.2, "r²SCAN-D4": 7.5, "ωB97M(2)": 7.5, "CCSD(T)": 7.3}, "spread_across_methods_in_powers_of_ten": 0.9, "in_ωB97M-V": {"set_by": "the products' parting", "ΔH_kJ_per_mol": 136, "log10_of_the_prefactor_of_exp(−ΔH/RT)_per_s": 18.2}}}, "species": [{"species": "SnF4(NMe3)", "name": "tetrafluoro(trimethylamine)tin", "formula": "C3H9F4NSn", "spin": "singlet", "starts_relaxed": {"by the learned potential": 40, "by DFT, until clearly higher": 2}, "in_PBE0-D3(BJ)": {"bonds_to_the_centre": [{"ligand": "F", "count": 3, "distances_Å": {"Sn–F": 1.917}, "bond_order": 0.57, "relaxed_force_constant_N_per_m": 352, "ligand's_intrinsic_charge_e": -0.61}, {"ligand": "F", "count": 1, "distances_Å": {"Sn–F": 1.898}, "bond_order": 0.62, "relaxed_force_constant_N_per_m": 396, "ligand's_intrinsic_charge_e": -0.58}, {"ligand": "NMe3", "count": 1, "distances_Å": {"Sn–N": 2.266}, "bond_order": 0.4, "relaxed_force_constant_N_per_m": 115, "ligand's_intrinsic_charge_e": 0.3}], "angles_degrees": {"F–Sn–F": [96, 119], "F–Sn–N": [84, 180]}, "centre's_charge_e": {"intrinsic": 2.1, "Bader": 2.69}, "dipole_moment_D": 7.35, "highest_filled_level_eV": -9.33, "orbital_gap_eV": 7.48, "zero_point_energy_kJ_per_mol": 348.0, "entropy_at_298_K_J_per_mol_K": 443, "strongest_harmonic_infrared_bands_[cm⁻¹,km/mol]": [[244, 87], [626, 195], [644, 102], [1035, 43], [3047, 82]], "atoms_Å": "Sn 0.000 0.000 0.000; F -1.502 -0.225 -1.170; F 1.643 -0.897 -0.416; F 0.523 1.697 -0.671; F -0.309 0.581 1.801; C -1.997 -1.934 1.327; N -0.625 -2.026 0.801; C 0.296 -2.424 1.877; C -0.574 -3.012 -0.290; H -2.669 -1.631 0.527; H -2.306 -2.910 1.715; H -2.026 -1.197 2.127; H 0.000 -3.402 2.269; H 1.308 -2.481 1.481; H 0.258 -1.685 2.675; H 0.441 -3.066 -0.678; H -1.252 -2.705 -1.084; H -0.875 -3.994 0.089"}}, {"species": "SnF4", "name": "tin tetrafluoride", "formula": "F4Sn", "spin": "singlet", "starts_relaxed": {"by the learned potential": 16, "by DFT, until clearly higher": 3}, "in_PBE0-D3(BJ)": {"bonds_to_the_centre": [{"ligand": "F", "count": 4, "distances_Å": {"Sn–F": 1.878}, "bond_order": 0.66, "relaxed_force_constant_N_per_m": 445, "ligand's_intrinsic_charge_e": -0.56}], "angles_degrees": {"F–Sn–F": [109, 110]}, "centre's_charge_e": {"intrinsic": 2.25, "Bader": 2.73}, "dipole_moment_D": 0.01, "highest_filled_level_eV": -12.44, "orbital_gap_eV": 8.8, "zero_point_energy_kJ_per_mol": 21.2, "entropy_at_298_K_J_per_mol_K": 325, "strongest_harmonic_infrared_bands_[cm⁻¹,km/mol]": [[183, 129], [686, 277]], "atoms_Å": "Sn 0.000 0.000 0.000; F -1.340 -0.125 -1.311; F -0.674 0.909 1.499; F 1.472 0.939 -0.695; F 0.541 -1.726 0.506"}}, {"species": "NMe3", "name": "trimethylamine", "formula": "C3H9N", "smiles": "CN(C)C", "spin": "singlet"}], "run_times": ["search over shapes, conformers and spins, with the learned potential OrbMol-v2, 3 runs (5 to 18 atoms): 16 to 119 s each on 4 vCPUs (AMD EPYC).", "PBE0-D3(BJ) relaxations and vibrations, in the DFT code (18 atoms): 273 s on 8 vCPUs (AMD EPYC).", "single points in four functionals, with PBE0's charges and bond orders, in the DFT code (18 atoms): 150 s on 8 vCPUs (AMD EPYC).", "PBE0-D3(BJ) relaxations and vibrations, in the DFT code, 2 runs (5 to 13 atoms): 19 to 173 s each on 4 vCPUs (AMD EPYC).", "single points in four functionals, with PBE0's charges and bond orders, in the DFT code, 2 runs (5 to 13 atoms): 40 to 57 s each on 4 vCPUs (AMD EPYC).", "PBE0 single points without and with spin–orbit coupling, in the DFT code (18 atoms): 16 s on 8 vCPUs (AMD EPYC).", "CCSD(T) in a triple-zeta basis, and MP2 in a quadruple-zeta one, in the DFT code (18 atoms): 627 s on 16 vCPUs (AMD EPYC).", "PBE0 single points without and with spin–orbit coupling, in the DFT code, 2 runs (5 to 13 atoms): 5 to 9 s each on 4 vCPUs (AMD EPYC).", "CCSD(T) in a triple-zeta basis, and MP2 in a quadruple-zeta one, in the DFT code, 2 runs (5 to 13 atoms): 22 to 23 s each on 8 vCPUs (AMD EPYC).", "PBE0-D3(BJ) single points of the two unrelaxed fragments, in the DFT code (5 atoms): 9 s on 4 vCPUs (AMD EPYC)."]}